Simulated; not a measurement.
{"formula": "Sc2Mg2Pd3", "space_group": "R-3m", "property": "plasma frequency and Fermi velocity", "method": {"name": "r²SCAN", "program": "The DFT code and BoltzTraP2 26.3.1", "known_error": "In our tests on 28 metals, its plasma frequencies missed the measured ones by 13% in the median and were mostly too high, most of all in the magnets Fe and FeSn, at 1.7 and 2.6 times the measured."}, "notes": ["BoltzTraP2 interpolated the bands from 512 irreducible k-points. The sums over the Fermi surface are at 300 K, without spin–orbit coupling. The plasma frequency is Drude's, unscreened. All electrons are taken to have one mean free path λ, which isn't calculated. Correlations that make electrons heavier are left out."], "values": {"plasma_frequency_eV": 4.27, "rms_fermi_velocity_1e5_m_per_s": 4.78, "resistivity_times_mean_free_path_1e-16_ohm_m2": 14.5, "lowest_plasma_frequency_eV": 3.86, "highest_plasma_frequency_eV": 4.46, "resistivity_times_mean_free_path_along_best_axis_1e-16_ohm_m2": 13.4, "resistivity_times_mean_free_path_along_worst_axis_1e-16_ohm_m2": 17.1}, "structure": {"cell": {"a": 4.607, "c": 21.401}, "sites": [["Sc", "6c", 0, 0, 0.3834], ["Mg", "6c", 0, 0, 0.1305], ["Pd", "3a", 0, 0, 0], ["Pd", "6c", 0, 0, 0.2565]], "relaxed_in": "r²SCAN", "starting_structure": "a calculated one from the Alexandria database"}, "ground_state": {"method": "r²SCAN", "program": "dft", "energy_above_hull_meV_per_atom": 18, "magnetic_order": "none"}, "notes_on_the_results": {"notes": ["The plasma frequency is 4.46 eV in the ab plane and 3.86 along c, with a root mean square of 4.27. On their own k-mesh, these sums have 0.57 states per eV and atom at the Fermi level.", "The resistivity times λ is 13.4 × 10⁻¹⁶ Ω m² in the ab plane and 17.1 along c, with a harmonic mean of 14.5."]}, "run_times": {"this_property": ["r²SCAN single point with band energies, 2 runs (7 atoms, 392 k-points): 11 s (bands at 72 k-points) and 16 s (bands at 168 k-points) on 4 vCPUs (AMD EPYC).", "r²SCAN single point with band energies, 3 runs (7 atoms, 392 k-points): from 10 s (bands at 512 k-points) to 13 s (bands at 320 k-points) on 16 vCPUs (AMD EPYC), summing to 34 s.", "BoltzTraP2, band interpolation and Boltzmann transport, 3 runs (7 atoms, 4 bands): from 4 s (72 irreducible k-points) to 5 s (512 irreducible k-points) on 4 vCPUs (AMD EPYC), summing to 13 s.", "Together these used 12 vCPU-minutes."]}}